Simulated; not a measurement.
{"formula": "CrVO3", "space_group": "P1", "property": "relaxed structure and formation energy", "method": {"name": "r²SCAN+U (U = 1 eV on Cr and 1 eV on V)", "program": "dft", "known_error": "On oxides and halides with a U in our tests, it missed measured formation enthalpies by 0.03 eV per atom and volumes by 1% on average. Its competing phases and elements may have used any of our builds. Put on one zero, their energies agreed within 0.13 meV per atom in nine of ten, but about one magnetic run in fifty ended in another state."}, "notes": ["A learned potential took the relaxation's first steps, and DFT finished it. No distortion of lower symmetry was looked for, except any that an order of spins or orbitals brings, so the crystal may be unstable against one.", "The hull is built from a list of measured and predicted phases of these elements, in the same method. Most of those were relaxed by a learned potential and then loosely by DFT, which in a few left the potential's cell as it was.", "The energies of the metals with a U, and of O₂, F₂ and Cl₂, each have a shift that is fitted to measured formation enthalpies.", "A label such as Cr1 counts that element's sites, in the structure's order.", "The formation energy is relative to Cr's fitted energy, V's fitted energy and O₂'s fitted energy.", "Its gap is called direct or indirect in the zone of the magnetic cell, which is twice as large as the crystal's primitive cell and folds its bands.", "In our tests on oxides, the gap in r²SCAN with a U missed measured ones by 0.5 eV on average, and was about as often too wide as too narrow.", "r²SCAN+U can choose the wrong magnetic order, or give one to a crystal that really has none."], "caution": "Some of these results are doubtful; see the notes after them.", "structure": {"cell": {"a": 4.986, "b": 5.442, "c": 8.65, "alpha": 105.16, "beta": 90.11, "gamma": 117.6}, "sites": [["Cr", "1a", 0, 0, 0], ["Cr", "1a", 0.0406, 0.0845, 0.3441], ["Cr", "1a", 0.5403, 0.0845, 0.8477], ["Cr", "1a", 0.7475, 0.4951, 0.2466], ["V", "1a", 0.2445, 0.4906, 0.7494], ["V", "1a", 0.2978, 0.5914, 0.0976], ["V", "1a", 0.4963, 0.9924, 0.4993], ["V", "1a", 0.7939, 0.5908, 0.5982], ["O", "1a", 0.0502, 0.793, 0.4468], ["O", "1a", 0.0454, 0.7942, 0.1452], ["O", "1a", 0.0899, 0.7945, 0.7985], ["O", "1a", 0.4517, 0.287, 0.0466], ["O", "1a", 0.4885, 0.2924, 0.7045], ["O", "1a", 0.4937, 0.2909, 0.3939], ["O", "1a", 0.5525, 0.7961, 0.6454], ["O", "1a", 0.5499, 0.7959, 0.9518], ["O", "1a", 0.5915, 0.7857, 0.2958], ["O", "1a", 0.949, 0.2911, 0.5455], ["O", "1a", 0.9893, 0.2897, 0.8954], ["O", "1a", 0.9919, 0.2904, 0.2]], "relaxed_in": "r²SCAN+U (U = 1 eV on Cr and 1 eV on V)", "before_relaxation": {"source": "a calculated one from the Materials Project", "space_group": "P1", "cell": {"a": 5.008, "b": 5.403, "c": 8.697, "alpha": 105.41, "beta": 90.37, "gamma": 117.6}, "sites": [["Cr", "1a", 0, 0, 0], ["Cr", "1a", 0.0471, 0.0866, 0.3452], ["Cr", "1a", 0.5411, 0.0857, 0.8477], ["Cr", "1a", 0.7491, 0.492, 0.2467], ["V", "1a", 0.2427, 0.4865, 0.7475], ["V", "1a", 0.3004, 0.5946, 0.0942], ["V", "1a", 0.4936, 0.9912, 0.4969], ["V", "1a", 0.7908, 0.5875, 0.6007], ["O", "1a", 0.05, 0.7883, 0.4475], ["O", "1a", 0.0509, 0.7939, 0.1448], ["O", "1a", 0.0901, 0.7939, 0.8014], ["O", "1a", 0.4516, 0.2909, 0.0466], ["O", "1a", 0.488, 0.2898, 0.7039], ["O", "1a", 0.4983, 0.294, 0.3945], ["O", "1a", 0.5476, 0.7981, 0.6431], ["O", "1a", 0.5547, 0.7956, 0.9479], ["O", "1a", 0.5981, 0.7909, 0.2946], ["O", "1a", 0.9487, 0.286, 0.5442], ["O", "1a", 0.9882, 0.2871, 0.8945], ["O", "1a", 0.9968, 0.2909, 0.2]]}}, "values": {"formation_energy_eV_per_atom": -2.439, "energy_above_hull_meV_per_atom": 7, "band_gap_eV": 1.08, "gap_is_direct": true, "least_direct_gap_eV": 1.08, "density_g_per_cm3": 5.05, "volume_Å3_per_atom": 9.93, "magnetic_order": "antiferromagnetic", "kind_of_order_is_decided_in_this_method": true, "net_moment_μB_per_formula_unit": 0.0, "dimensions_of_bonding": 3, "is_polar": true, "nearest_neighbours_Å": {"V–O": 1.95, "Cr–O": 1.96}, "neighbours": {"Cr1, Cr2, Cr3 and Cr4": "6 O at 1.96 to 2.04 Å [CrO₆ octahedron, angles 80 to 99°]", "V1, V2, V3 and V4": "6 O at 1.95 to 2.09 Å [VO₆ octahedron, angles 79 to 101°]", "O1 and O9": "2 V at 1.95 to 2.01 Å and 2 Cr at 2.02 to 2.04 Å", "O2, O4 and O12": "3 Cr at 1.96 to 2.03 Å and 1 V at 2.01 to 2.08 Å", "O3, O8 and O11": "2 V at 1.96 to 2.08 Å and 2 Cr at 1.97 to 2.03 Å", "O5 and O10": "3 V at 1.95 to 2.09 Å and 1 Cr at 1.97 to 1.99 Å", "O6": "2 Cr at 1.98 and 1.99 Å and 2 V at 2.06 Å", "O7": "3 V (1 at 1.95, 1 at 1.97 and 1 at 2.09 Å) and 1 Cr at 2.04 Å"}, "shortest_distances_of_other_pairs_Å": {"Cr–Cr": 2.72, "Cr–V": 2.72, "V–V": 2.76}, "lowest_mixture_of_other_formulas": [{"formula": "Cr2O3", "space_group": "R-3c", "share_of_atoms": 0.5, "formation_energy_eV_per_atom": -2.375, "structure_is_from": "the Materials Project"}, {"formula": "V2O3", "space_group": "C2/c", "share_of_atoms": 0.5, "formation_energy_eV_per_atom": -2.517, "structure_is_from": "the Materials Project"}], "energy_above_that_mixture_meV_per_atom": 7}, "notes_on_the_results": {"notes": ["Through its 6 O, each Cr shares faces with 0 to 1 Cr and 0 to 1 V, edges with 0 to 3 Cr and 0 to 3 V, and corners with 1 to 6 Cr (Cr–O–Cr 120 to 134°) and 3 to 8 V. Through its 6 O, each V shares faces with 0 to 1 Cr and 0 to 1 V, edges with 0 to 3 Cr and 0 to 3 V, and corners with 3 to 8 Cr and 1 to 6 V (V–O–V 119 to 133°).", "Another structure of this formula, one from the Materials Project in space group C2, is level with the crystal, and has nearly the same volume.", "Occupations of the d shells' natural orbitals, out of 1 for each spin, with U = 1 eV on Cr and 1 eV on V: Cr1, majority 0.98 × 2, 0.97, 0.33, 0.32 and minority 0.24, 0.23, 0.10, 0.09 × 2; Cr2, majority 0.98 × 3, 0.31, 0.30 and minority 0.24 × 2, 0.11, 0.09, 0.08; Cr3, majority 0.98 × 2, 0.97, 0.32, 0.31 and minority 0.24 × 2, 0.11, 0.09 × 2; Cr4, majority 0.98 × 2, 0.97, 0.30 × 2 and minority 0.24 × 2, 0.11, 0.09 × 2. Other sites are left out.", "The electrons with a U may settle in several states, and this is the lowest that a search found in this cell."]}, "run_times": {"relaxation_and_ground_state": ["The learned potential PET-OMat, first guess at the structure, which DFT may not use (20 atoms): 8 s on 4 vCPUs (Intel Xeon).", "r²SCAN+U single point, 63 runs: from 10 s (20 atoms, 108 k-points, light settings) to 3.6 min (40 atoms, 128 k-points, spin-polarised) on 16 vCPUs, summing to 44 min.", "r²SCAN+U search for the lowest filling of the orbitals, 2 runs (spin-polarised, light settings): 1.8 min (40 atoms, 8 k-points) and 4.5 min (20 atoms, 18 k-points) on 4 vCPUs (AMD EPYC).", "r²SCAN+U relaxation, 5 runs (spin-polarised): from 49 s (20 atoms, 60 k-points, 7 steps) to 2.9 min (40 atoms, 30 k-points, 11 steps) on 16 vCPUs (AMD EPYC), summing to 8.5 min.", "r²SCAN+U single point with band energies, 2 runs (40 atoms, 128 k-points, spin-polarised): 2.7 min (bands at 52 k-points) and 3.5 min (bands at 113 k-points) on 16 vCPUs (AMD EPYC).", "Together these used 16 vCPU-hours."]}}